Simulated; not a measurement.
{"reaction": "[Ge(HO₂)(OH)₅]²⁻ + H₂O₂ ⇌ [Ge(HO₂)₂(OH)₄]²⁻ + H₂O", "what": "Exchange of hydroxide, oxide or water for H₂O₂, to give Ge(IV) with 2 × peroxide, at a net charge of −2", "ligand": {"name": "peroxide", "as_a_neutral_molecule": "H₂O₂", "SMILES_without_its_movable_protons,_and_with_its_donors_numbered": "[O-:1][O-:2]"}, "about": "An equilibrium in water at 25 °C and infinite dilution, of the sort that decides what wet etches, cleans and polishes dissolve and keep in solution. A complex here has one central atom, and is given in its lowest form found, with whatever number of bound waters that has. Ions and ligands are crossed to fill series, so many of these species would really precipitate, polymerise or react further, or form too slowly to be seen, and none of that is considered.", "series": ["Exchange of hydroxide, oxide or water for H₂O₂, to give M(IV) with 2 × peroxide, at a net charge of −2", "Exchange of hydroxide, oxide or water for L, with a charge of 0, to give Ge(IV) with 2 × L, at a net charge of −2", "Exchange of hydroxide, oxide or water for H₂O₂, to give Ge(IV) with n × peroxide, at a net charge of −2", "Exchange of hydroxide, oxide or water for H₂O₂, to give Ge(IV) with 2 × peroxide, at a net charge of q"], "method": {"solvent": "There are two models of the water, both inside a continuum. The fuller one gives each solute 12 explicit outer waters, beyond any that are bound to its centre. The other has no outer waters. The continuum has no hydrogen bonds, and hydrates small or highly charged ions too weakly, so without outer waters a reaction that neutralises charge is often too favourable by many powers of ten.", "structures": "The learned potential OrbMol-v2, with a cheap continuum and corrections from DFT, searched the number of bound waters, the donors, the protons' places, the shape and the conformation. The lowest forms were then relaxed in B3LYP-D4 by PySCF, in C-PCM water with SMD's radii, with def2-SVP on H to F, def2-TZVP on heavier atoms (less the main groups' f functions), and diffuse functions on N, chalcogens and halogens. They were ranked by their free energy in ωB97M-V, the main method, less 8 kJ/mol for each bound water, which is our estimate of its gain from outer waters. The lowest was given outer waters, as were any close second and any likely form with one or two more bound waters, which may last only among outer ones. The lowest of those was then taken, by that method and the potential's vibrations, or by DFT's own where those were in doubt. It's used in every method. The model with no outer waters uses the form from which that cluster was begun, which needn't be its own lowest. Except under its clusters, a species is described below as it is with no outer waters.", "outer_waters": "The learned potential searched about 250 arrangements of the outer waters on that form, and B3LYP-D4 relaxed the whole of the likeliest cluster in which the solute keeps its protons and ligands. Its vibrations are from one-sided differences of DFT's forces, less the potential's estimate of their anharmonic error. A solute X has the chemical potential of X(H₂O)₁₂, less that of (H₂O)₁₂ at a twelfth of the liquid's concentration. One minimum so stands for the liquid's many arrangements. Bound waters may come off as it relaxes, which leaves more than 12 outer ones, and those further ones are subtracted at water's own chemical potential. The solute's conformation isn't searched again among the waters, so it may keep an inner hydrogen bond that they would really open. A free ligand, or an ion with only water's ligands, usually has the mean of two or three independent searches. Any CCSD(T) value with outer waters is ωB97M-V's, plus what CCSD(T) changes in the reaction without them, in which each proton is for this counted as H₃O⁺ less H₂O. There is none if a species has another form among the waters.", "free_energies": "All methods share the terms for nuclear motion: a rigid rotor with B3LYP-D4's unscaled harmonic vibrations, from differences of its forces, with Grimme's free-rotor entropy for modes under about 100 cm⁻¹. Small imaginary wavenumbers, which waters' nearly free turns often give, count as real. The terms include the spin's multiplicity and the symmetry number, which for a complex and its clusters is that of its donors on the nearest ideal polyhedron, halved if it's chiral and its ligand isn't. A linear complex has the whole molecule's, if that is larger. Other forms, conformers and orbital degeneracy aren't counted. Solutes are at 1 mol/L, and water is the pure liquid.", "energies": "Final energies are single points by PySCF, in the def2-TZVPD basis with density fitting, in SMD's continuum of water at 25 °C, with SMD18's radii for Br and I and at least 2 Å for each metal. Elements past Kr have def2's scalar-relativistic core potentials, and there is no other relativity, no spin–orbit coupling and no counterpoise correction. The second continuum is C-PCM, with 1.2 times the van der Waals radii (1.32 Å for H, and at least 2.4 Å for metals) and no surface tensions. The values in a vacuum are on the same structures. There most ions with two or more negative charges don't bind their last electrons, which only the basis holds in. CCSD(T) is a composite estimate of its basis limit in a vacuum, with ωB97M-V's solvation energy added: Hartree–Fock in quadruple zeta, MP2's correlation extrapolated from triple and quadruple zeta (both by PySCF), and Psi4's DLPNO-CCSD(T) less its local MP2 in triple zeta, with its normal cut-offs, but for a tight one on pairs and looser ones on triples. The bases are jun-cc-pV(n+d)Z for H, B to F and Al to Cl, cc-pwCVnZ for the d block, and aug-cc-pwCVnZ less its highest diffuse shell for the heavier p block, with core potentials from Cu on. The d block's outer cores and the heavier p block's d shells are correlated, and other cores are frozen. On 14 small reactions of ours, the local approximation was 0.014 eV (0.6% of their mean size) from canonical CCSD(T) on average, and at most 0.04 eV (3%), and bound every complex a little too weakly.", "water": "With outer waters, a water molecule's chemical potential is the step from (H₂O)₁₂ to (H₂O)₁₃, by the means of about 16 searches of each. Without them, it's that of one molecule in the continuum, at 55.34 mol/L.", "properties": "Charges, spins and Wiberg's bond orders are of ωB97M-V's orbitals in SMD, in intrinsic atomic orbitals that are built on the free atoms' Hartree–Fock orbitals. The frontier levels are that calculation's too, where the lowest empty one is often a diffuse state, and the dipole is about the centre of mass.", "tests": "Of 464 species that were searched again with twice the starts, 13 came out over 14 kJ/mol lower with outer waters, which is 2.5 powers of ten in a constant, and 13 as much higher. The largest fall was 25 kJ/mol. Of 925 searches of outer waters on ions that had several, 1 ended over 25 kJ/mol above their middle one, or the lower of two. Such a stray is left out, but wouldn't be noticed in a complex with a ligand, which nearly always has only one. In 189 reactions with no outer waters, ωB97M-V/def2-QZVPPD was 2.9 kJ/mol from the main method on average (4.2% of their free energies' mean size). In 189 reactions with no outer waters, ωB97M-V by Psi4 was 0.9 kJ/mol from the main method on average (1.3% of their free energies' mean size).", "runs": "The runs below include those on rival forms, whose warnings needn't apply to the forms that are used."}, "results": [{"model": "with 12 outer waters", "equation": "[Ge(HO₂)(OH)₅]²⁻ + H₂O₂ ⇌ [Ge(HO₂)₂(OH)₄]²⁻ + H₂O", "known_error": "We found too few measured constants of this sort to check it. As a rough guide, this is the check of our binding constants. Against 553 binding constants that were measured, or follow from measured constants, ωB97M-V's values with 12 outer waters were 2.5 powers of ten off on average (50% of their mean size), with a mean error of +1.8.", "scatter": "Independent searches of one solute's outer waters scatter by about 6 kJ/mol, which here is a standard deviation of about 1.5 in the value.", "log₁₀ K of exchange": {"ωB97M-V": 2.3, "PBE0-D3(BJ)": 2.6, "r²SCAN-D4": 2.5, "CCSD(T)": 2.9}, "agreement": "The 4 methods agree in sign, and span 0.6, or 26% of ωB97M-V's value. They share the structures and the model of the water, whose errors aren't in that spread."}, {"model": "with no outer waters", "equation": "[Ge(HO₂)(OH)₅]²⁻ + H₂O₂ ⇌ [Ge(HO₂)₂(OH)₄]²⁻ + H₂O", "known_error": "We found too few measured constants of this sort to check it. As a rough guide, this is the check of our binding constants. Against 553 binding constants that were measured, or follow from measured constants, ωB97M-V's values with no outer waters were 9.3 powers of ten off on average (185% of their mean size), with a mean error of +9.3.", "log₁₀ K of exchange": {"ωB97M-V": 3.2, "PBE0-D3(BJ)": 3.5, "r²SCAN-D4": 4.4, "LC-ωPBE-D3(BJ)": 3.1, "CCSD(T)": 3.8}, "agreement": "The 5 methods agree in sign, and span 1.3, or 41% of ωB97M-V's value. They share the structures and the model of the water, whose errors aren't in that spread.", "in_another_continuum": {"ωB97M-V in C-PCM": 4.8}}], "free_energy's_parts_kJ_per_mol": {"ωB97M-V energy in a vacuum": -82.7, "ωB97M-V SMD solvation": 51.4, "B3LYP-D4 nuclear motion, with spin and symmetry": 13.1, "total with no outer waters": -18.2, "ωB97M-V change to the model with outer waters": 4.9, "total with 12 outer waters": -13.3}, "species": [{"species": "[Ge(HO₂)(OH)₅]²⁻", "spin": "singlet", "coordination_number": 6, "shape": "octahedral", "opposite_each_other": ["O of HO₂ and OH", "OH and OH", "OH and OH"], "bonds_to_the_centre": [{"donor": "O of HO₂", "B3LYP-D4_lengths_Å": [1.984], "ωB97M-V_bond_orders": [0.47]}, {"donor": "OH", "B3LYP-D4_lengths_Å": [1.893, 1.897, 1.911, 1.912, 1.945], "ωB97M-V_bond_orders": [0.57, 0.57, 0.56, 0.56, 0.51]}], "ωB97M-V_charges_e": {"Ge": 1.63, "HO₂": -0.75, "OH, on average": -0.58}, "the_ligands'_movable_protons_are_on": {"O": 1}, "most_positive_proton": {"on": "O", "ωB97M-V_charge_e": 0.377, "B3LYP-D4_bond_length_Å": 0.969}, "ωB97M-V_levels_eV": {"highest filled": -8.744, "lowest empty": 0.868}, "ωB97M-V_dipole_D": 4.36, "ωB97M-V_SMD_solvation_energy_kJ_per_mol": -923.9, "CCSD_T1_diagnostic": 0.0153, "B3LYP-D4_zero_point_energy_kJ_per_mol": 218.5, "symmetry_number": 4, "searched": {"relaxations by the learned potential": 396, "constitutions ranked by DFT": 38, "forms that DFT began to relax": 11}, "other_forms": [{"form": "[GeO(HO₂)(OH)₃]²⁻", "spin": "singlet", "shape": "trigonal bipyramidal", "donors": {"O of HO₂": 1, "OH": 3, "O": 1}, "the_ligands'_movable_protons_are_on": {"O": 1}, "free_energy_above_it_with_no_outer_waters_kJ_per_mol": {"ωB97M-V": 18.4, "PBE0-D3(BJ)": 10.2, "r²SCAN-D4": 18.5, "LC-ωPBE-D3(BJ)": 11.0}}, {"form": "[Ge(O₂)(OH)₄]²⁻", "spin": "singlet", "shape": "trigonal bipyramidal", "donors": {"O of O₂": 1, "OH": 4}, "free_energy_above_it_with_no_outer_waters_kJ_per_mol": {"ωB97M-V": 23.3, "PBE0-D3(BJ)": 17.4, "r²SCAN-D4": 24.7, "LC-ωPBE-D3(BJ)": 16.4}}], "its_clusters_with_outer_waters": [{"hydrogen_bonds_given_to_the_outer_waters": 3, "hydrogen_bonds_taken_from_them": 10, "ωB97M-V_charge_on_them_e": -0.71, "B3LYP-D4_bonds_to_the_centre_Å": {"O of HO₂": [2.028], "OH": [1.872, 1.886, 1.904, 1.917, 1.918]}, "ωB97M-V_chemical_potential_less_that_with_no_outer_waters_kJ_per_mol": -37.3}]}, {"species": "H₂O₂", "spin": "singlet", "the_ligands'_movable_protons_are_on": {"O": 2}, "most_positive_proton": {"on": "O", "ωB97M-V_charge_e": 0.427, "B3LYP-D4_bond_length_Å": 0.975}, "ωB97M-V_most_negative_donor's_charge_e": -0.43, "ωB97M-V_levels_eV": {"highest filled": -11.226, "lowest empty": 1.436}, "ωB97M-V_dipole_D": 2.77, "ωB97M-V_SMD_solvation_energy_kJ_per_mol": -37.8, "CCSD_T1_diagnostic": 0.012, "B3LYP-D4_zero_point_energy_kJ_per_mol": 68.7, "symmetry_number": 2, "searched": {"relaxations by the learned potential": 88, "constitutions ranked by DFT": 1, "forms that DFT began to relax": 1}, "its_clusters_with_outer_waters": [{"hydrogen_bonds_given_to_the_outer_waters": 2, "hydrogen_bonds_taken_from_them": 3, "ωB97M-V_charge_on_them_e": 0.06, "ωB97M-V_chemical_potential_less_that_with_no_outer_waters_kJ_per_mol": 17.4}, {"hydrogen_bonds_given_to_the_outer_waters": 2, "hydrogen_bonds_taken_from_them": 3, "ωB97M-V_charge_on_them_e": 0.05, "ωB97M-V_chemical_potential_less_that_with_no_outer_waters_kJ_per_mol": 14.0}, {"hydrogen_bonds_given_to_the_outer_waters": 2, "hydrogen_bonds_taken_from_them": 3, "ωB97M-V_charge_on_them_e": 0.04, "ωB97M-V_chemical_potential_less_that_with_no_outer_waters_kJ_per_mol": 11.1}]}, {"species": "[Ge(HO₂)₂(OH)₄]²⁻", "spin": "singlet", "coordination_number": 6, "shape": "octahedral", "opposite_each_other": ["O of HO₂ and OH", "O of HO₂ and OH", "OH and OH"], "bonds_to_the_centre": [{"donor": "O of HO₂", "B3LYP-D4_lengths_Å": [1.988, 2.012], "ωB97M-V_bond_orders": [0.48, 0.44]}, {"donor": "OH", "B3LYP-D4_lengths_Å": [1.871, 1.875, 1.89, 1.918], "ωB97M-V_bond_orders": [0.6, 0.59, 0.58, 0.54]}], "ωB97M-V_charges_e": {"Ge": 1.63, "HO₂, on average": -0.71, "OH, on average": -0.55}, "the_ligands'_movable_protons_are_on": {"O": 2}, "most_positive_proton": {"on": "O", "ωB97M-V_charge_e": 0.382, "B3LYP-D4_bond_length_Å": 0.969}, "ωB97M-V_levels_eV": {"highest filled": -8.79, "lowest empty": 0.927}, "ωB97M-V_dipole_D": 0.96, "ωB97M-V_SMD_solvation_energy_kJ_per_mol": -879.5, "CCSD_T1_diagnostic": 0.0152, "B3LYP-D4_zero_point_energy_kJ_per_mol": 229.9, "symmetry_number": 2, "searched": {"relaxations by the learned potential": 528, "constitutions ranked by DFT": 51, "forms that DFT began to relax": 14}, "other_forms": [{"form": "[Ge(HO₂)(O₂)(OH)₃]²⁻", "spin": "singlet", "shape": "trigonal bipyramidal", "donors": {"O of HO₂": 1, "O of O₂": 1, "OH": 3}, "the_ligands'_movable_protons_are_on": {"O": 1}, "free_energy_above_it_with_no_outer_waters_kJ_per_mol": {"ωB97M-V": 16.2, "PBE0-D3(BJ)": 10.2, "r²SCAN-D4": 14.2, "LC-ωPBE-D3(BJ)": 9.2}}, {"form": "[GeO(HO₂)₂(OH)₂]²⁻", "spin": "singlet", "shape": "trigonal bipyramidal", "donors": {"O of HO₂": 2, "OH": 2, "O": 1}, "the_ligands'_movable_protons_are_on": {"O": 2}, "free_energy_above_it_with_no_outer_waters_kJ_per_mol": {"ωB97M-V": 23.6, "PBE0-D3(BJ)": 15.7, "r²SCAN-D4": 25.5, "LC-ωPBE-D3(BJ)": 15.8}}], "B3LYP-D4_harmonic_wavenumbers_cm⁻¹": "46 100 158 163 192 201 226 236 252 272 280 285 294 311 338 348 399 440 446 501 524 534 571 727 767 845 859 871 877 910 920 1466 1473 3178 3213 3794 3804 3806 3810", "B3LYP-D4_atoms_Å": "Ge 0.000 0.000 0.000; O 1.689 -0.947 0.545; O 2.621 -0.074 1.257; O -0.886 -0.819 1.579; O -0.007 -1.710 2.344; O 0.550 1.459 1.118; O -0.358 -1.566 -0.996; O -1.639 0.831 -0.350; O 0.857 0.794 -1.467; H 2.030 0.719 1.401; H -2.161 0.248 -0.919; H 0.831 -1.636 1.809; H 1.734 0.397 -1.564; H 0.055 1.386 1.948; H -0.864 -2.166 -0.429", "its_clusters_with_outer_waters": [{"hydrogen_bonds_given_to_the_outer_waters": 3, "hydrogen_bonds_taken_from_them": 11, "ωB97M-V_charge_on_them_e": -0.67, "B3LYP-D4_bonds_to_the_centre_Å": {"O of HO₂": [2.005, 2.012], "OH": [1.857, 1.875, 1.892, 1.908]}, "ωB97M-V_chemical_potential_less_that_with_no_outer_waters_kJ_per_mol": -27.3}], "the_first_cluster's_B3LYP-D4_atoms_Å": "Ge 0.000 0.000 0.000; O 1.538 -1.246 0.322; O 2.805 -0.554 0.475; O -0.712 -0.719 1.739; O 0.346 -1.218 2.606; O 1.008 1.271 1.005; O -0.776 -1.450 -0.935; O -1.526 1.056 -0.073; O 0.707 0.698 -1.590; H 2.477 0.337 0.773; H -2.096 0.778 -0.811; H 1.038 -1.439 1.923; H 1.519 0.234 -1.877; H 0.797 1.177 1.947; H -1.242 -2.067 -0.334; O -0.714 0.781 -3.911; H -0.323 0.114 -4.494; H -0.187 0.724 -3.070; O 2.995 -0.887 -2.356; H 3.143 -0.841 -1.390; H 2.325 -1.599 -2.475; O -2.803 -0.384 -2.437; H -2.139 -0.894 -1.912; H -2.230 0.071 -3.091; O -0.025 -3.643 3.871; H 0.767 -3.733 4.422; H 0.056 -2.752 3.453; O 0.901 3.948 0.584; H 0.997 2.981 0.784; H 0.890 3.945 -0.399; O -1.508 1.404 3.361; H -1.277 0.639 2.784; H -1.598 2.152 2.733; O 1.799 -3.898 -0.184; H 1.771 -2.943 0.071; H 1.504 -3.859 -1.114; O -1.786 3.362 1.284; H -0.900 3.747 1.107; H -1.772 2.540 0.726; O 0.846 3.356 -2.146; H 0.829 2.383 -1.941; H 1.683 3.498 -2.612; O 0.882 -2.728 -2.592; H 0.213 -2.254 -2.018; H 0.443 -2.883 -3.441; O -2.146 -2.961 1.069; H -1.702 -2.183 1.483; H -1.505 -3.702 1.175; O -0.213 -4.954 1.421; H 0.517 -4.609 0.852; H -0.030 -4.598 2.319"}], "run_times": ["a search by a learned potential (OrbMol-v2, with a cheap continuum), with single points by B3LYP-D4 in C-PCM water in PySCF, 4 runs (3 to 15 atoms): 18 to 216 s each on 8 vCPUs (AMD EPYC, Intel Xeon).", "relaxation of the likeliest forms by B3LYP-D4 in C-PCM water, in PySCF, 6 runs (11 to 15 atoms): 67 to 974 s each on 8 vCPUs (AMD EPYC, Intel Xeon).", "a search by a learned potential (OrbMol-v2, with a cheap continuum), with single points and forces by B3LYP-D4 in C-PCM water in PySCF, 4 runs (14 to 15 atoms): 142 to 406 s each on 8 vCPUs (AMD EPYC, Intel Xeon).", "relaxation of the likeliest forms by B3LYP-D4 in C-PCM water, in PySCF, 2 runs (3 to 4 atoms): 17 to 22 s each on 4 vCPUs (AMD EPYC).", "vibrations by B3LYP-D4 in C-PCM water, in PySCF, 4 runs (3 to 11 atoms): 5 to 294 s each on 4 vCPUs (AMD EPYC).", "def2-TZVPD single points in PySCF, in four functionals in SMD water, and in ωB97M-V also in C-PCM and a vacuum, 12 runs (3 to 15 atoms): 11 to 378 s each on 4 vCPUs (AMD EPYC, Intel Xeon).", "vibrations by B3LYP-D4 in C-PCM water, in PySCF, 4 runs (12 to 15 atoms): 128 to 211 s each on 16 vCPUs (AMD EPYC, Intel Xeon).", "a search of outer waters by a learned potential (OrbMol-v2, with a cheap continuum), 5 runs (40 to 51 atoms): 629 to 860 s each on 32 vCPUs (AMD EPYC, Intel Xeon).", "relaxation with outer waters by B3LYP-D4 in C-PCM water, in PySCF, 5 runs (40 to 51 atoms): 251 to 744 s each on 16 vCPUs (AMD EPYC).", "vibrations with outer waters by B3LYP-D4 in C-PCM water, in PySCF, 7 runs (40 to 51 atoms): 796 to 2,133 s each on 32 vCPUs (AMD EPYC, Intel Xeon).", "def2-TZVPD single points in PySCF, in three functionals in SMD water, 2 runs (50 to 51 atoms): 1,138 to 1,189 s each on 16 vCPUs (AMD EPYC, Intel Xeon).", "def2-TZVPD single points in PySCF, in three functionals in SMD water, 3 runs (40 atoms): 822 to 1,223 s each on 8 vCPUs (AMD EPYC)."]}